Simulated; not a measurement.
{"material": "A free film of monoclinic (P2₁/c) HfO2 with (100) faces, 6 layers of cations thick, at its crystal's own lattice, with 1 × (3 O replaced by 2 N) on each face of the cell", "series": ["A free film of monoclinic (P2₁/c) HfO2 with (100) faces, 6 layers of cations thick, at its crystal's own lattice, with both faces ended alike. What changes is the ending.", "A free film of HfO2 with faces that come from the fluorite cube's {100}, 6 layers of cations thick, at its crystal's own lattice, with 1 × (3 O replaced by 2 N) on each face of the cell. What changes is the phase and its face.", "A free film of a compound in the phase monoclinic (P2₁/c) with (100) faces, 6 layers of cations thick, at its crystal's own lattice, with 1 × (3 O replaced by 2 N) on each face of the cell. What changes is the compound."], "method": "Plane-wave PAW DFT in VASP 6.6.1, with static nuclei and a 600 eV cutoff, on a neutral periodic film of Hf12O18N4 with 14 Å of vacuum and a dipole correction. It was cut from the crystal's r²SCAN+rVV10 structure (indexed on a cell of 5.087, 5.183 and 5.249 Å at 90.0°, 99.3° and 90.0°), with a face of 5.183 × 5.249 Å at 90.0°. Energies are on a 2×2 k-mesh that is shifted off Γ. Levels are on a 2×2 one with Γ, which can miss a band's edge, and so are HSE06's energies, as differences from r²SCAN+rVV10's. One-shot HSE06 is HSE06's energy and levels on r²SCAN+rVV10's orbitals, without self-consistency. There is no vibrational energy, substrate or electrode. The learned potential PET-MAD, with an electrostatic term of ours, relaxed 683 arrangements of a face on 2 cuts of the crystal, with the inside held, and then 56 whole films. It also relaxed 2 starts made from the forms that like films take at another thickness or strain, in a smaller cell or in a like compound. This film comes from such a start. With steps from PET-MAD, r²SCAN+rVV10 relaxed 4 structures, and this is the lowest that keeps the phase. The others ended +0.03, +0.10 and +0.13 eV from it. No larger cell was searched, and no other phase unless this film or a like one fell into it. Every atom was free, with no symmetry. The other functionals' values are single points on that structure and on its crystal's. By our own marks, a film keeps its phase if at most a twentieth of its middle layers' bonds break, as few are new, and as vectors they lie within 0.42 Å of the crystal's on average. A bond that moves by over 1.2 Å counts as broken.", "known_errors": ["We have no measured energy for this sort of ending.", "The crystals' ionisation energies in HSE06, one-shot or self-consistent, against 9 from photoemission on oxides and GaN: 7% off on average (our mark is 10%), and 3 are too large in size; the changes between them are 71% off (mark 50%), and 24 of 27 go the right way. This missed our marks.", "A search with twice the effort, from another seed, found a lower form, by over 0.02 J/m², in 3 of 34 films with an ending or moved ions that keep their phase. The largest gain was 0.09 J/m², or 8% of their mean surface energy.", "The records give the forms so found, but a film with no such start may have missed as much.", "In PBEsol, Quantum ESPRESSO's energies for each area differ from VASP's by 1.1% on average, in 82 of our bare films.", "On average over the 348 of our bare HfO2 films that had both, one-shot HSE06 differs from self-consistent HSE06 by 0.3% in the energy for each area, +0.05 eV (+0.6%) in the ionisation energy and +0.13 eV (+2.5%) in the gap.", "Another code, our DFT code, with its own PAW files, puts the polar, antipolar and tetragonal crystals' r²SCAN+rVV10 energies over the monoclinic's within 2.1 meV per cation of VASP's, and within 3.5%."], "thickness_at_the_crystal's_density_nm": 1.51, "r²SCAN+rVV10_phase": "Of the 40 bonds that its middle has as cut, it has broken 0, and it has made 0 new. As vectors they lie 0.04 Å from the crystal's. The coordination there is 6.8. So it keeps its phase.", "energies": {"about": "The film's energy over that of its crystal and the gases, for the area of its two faces, so it's their mean. The cell takes up 4 NH3 and gives off 6 H2O, as free molecules at 0 K.", "surface_energy_J_per_m2": {"r²SCAN+rVV10": 5.26, "r²SCAN": 4.972, "PBEsol": 4.484, "LDA": 4.893, "one-shot HSE06": 4.53, "HSE06": 4.519, "spread_as_percent_of_the_main_value": 15}, "the_compound's_usual_phase": "monoclinic (P2₁/c)", "the_film's_energy_over_that_phase's_crystal_and_the_gases_meV_per_cation": {"r²SCAN+rVV10": 1488.5, "r²SCAN": 1407.2, "PBEsol": 1268.8, "LDA": 1384.8, "one-shot HSE06": 1281.9, "HSE06": 1278.9}, "coverage": "3.68 × (3 O replaced by 2 N) per nm²", "energy_of_the_change_from_the_bare_film_eV": {"for": "each (3 O replaced by 2 N)", "r²SCAN+rVV10": 5.192, "r²SCAN": 5.107, "PBEsol": 4.531, "LDA": 4.854, "one-shot HSE06": 4.591, "HSE06": 4.581, "methods_agree_on_the_sign": "yes"}}, "r²SCAN+rVV10_stress": {"about": "The film's stress beyond its crystal's, as the mean of its two faces. It's positive where a face would shrink, and x is along the cell's first axis.", "surface_stress_N_per_m": {"xx": -3.39, "yy": -2.99, "xy": 3.03}}, "levels_eV": {"the_top's_vacuum_over_the_bottom's": {"r²SCAN+rVV10": 0.0, "r²SCAN": 0.0, "PBEsol": 0.0, "LDA": 0.0, "HSE06": 0.0}, "about_the_edges": "Against the vacuum beside each face. The film's own edges are its last filled and first empty levels, wherever in the film they lie. The crystal's edges are those of the bulk, placed by the mean potential at the middle layers' cations, so they leave out surface states and confinement.", "the_film's_own_edges": {"r²SCAN+rVV10": {"top": {"ionisation_energy": 5.62, "electron_affinity": 2.78}, "bottom": {"ionisation_energy": 5.62, "electron_affinity": 2.78}, "gap": 2.84}, "one-shot HSE06": {"top": {"ionisation_energy": 6.19, "electron_affinity": 2.48}, "bottom": {"ionisation_energy": 6.19, "electron_affinity": 2.48}, "gap": 3.71}, "HSE06": {"top": {"ionisation_energy": 6.1, "electron_affinity": 2.49}, "bottom": {"ionisation_energy": 6.1, "electron_affinity": 2.49}, "gap": 3.62}}, "the_crystal's_edges": {"r²SCAN+rVV10": {"top": {"ionisation_energy": 5.96, "electron_affinity": 1.41}, "bottom": {"ionisation_energy": 5.96, "electron_affinity": 1.4}, "gap": 4.55}, "one-shot HSE06": {"top": {"ionisation_energy": 6.7, "electron_affinity": 0.94}, "bottom": {"ionisation_energy": 6.7, "electron_affinity": 0.94}, "gap": 5.76}, "HSE06": {"top": {"ionisation_energy": 6.55, "electron_affinity": 0.9}, "bottom": {"ionisation_energy": 6.55, "electron_affinity": 0.9}, "gap": 5.66}}, "change_in_the_crystal's_ionisation_energy_from_the_bare_film_as_the_faces'_mean": {"r²SCAN+rVV10": -1.98, "one-shot HSE06": -1.97, "HSE06": -2.13, "methods_agree_on_the_sign": "yes"}}, "r²SCAN+rVV10_structure": {"about": "Coordinations are Hoppe's effective ones, with their weighted bond lengths. An anion's charge is Bader's, with its hydrogens'. A face's anions are those down to 1.2 Å under its outer layer of cations.", "space_group_within_0.05_A": "P-1", "its_cut_leaves_two_like_faces": true, "the_crystal": {"coordination": 6.8, "bond_A": 2.125, "bader_charge_e": 2.65, "anions": ["4 O on 3 cations at 2.08 Å, -1.30 e", "4 O on 4 cations at 2.19 Å, -1.35 e"]}, "layers_of_cations_from_the_top": {"coordination": [4.6, 6.6, 6.8, 6.8, 6.6, 4.6], "bond_A": [2.041, 2.14, 2.126, 2.126, 2.14, 2.041], "bader_charge_e": [2.37, 2.57, 2.65, 2.65, 2.57, 2.37]}, "spacings_between_them_A": [2.048, 2.788, 2.234, 2.788, 2.048], "their_changes_from_the_crystal's_percent": [-8.5, 0.3, -0.2, 0.3, -8.5], "each_face's_anions_and_any_foreign_ones_inside": {"top": ["1 N on 4 cations at 2.10 Å, -1.66 e", "1 O on 2 cations at 2.01 Å, -1.29 e", "2 O on 4 cations at 2.22 Å, -1.38 e"], "bottom": ["1 N on 4 cations at 2.10 Å, -1.66 e", "1 O on 2 cations at 2.01 Å, -1.29 e", "2 O on 4 cations at 2.22 Å, -1.38 e"], "inside": ["2 N on 4 cations at 2.09 Å, -1.57 e"]}, "cell_A": [[5.183, 0.0, 0.0], [0.0, 5.249, 0.0], [0.0, 0.0, 28.5]], "fractional_positions": {"O": "0.7517 0.4819 0.7547; 0.2522 0.9842 0.6903; 0.7424 0.9734 0.6748; 0.1462 0.8787 0.6028; 0.3388 0.3859 0.6003; 0.8408 0.2325 0.5749; 0.6507 0.7406 0.5744; 0.2584 0.1482 0.5098; 0.2401 0.6487 0.5094; 0.7596 0.6280 0.4906; 0.7414 0.1285 0.4902; 0.3490 0.5362 0.4256; 0.1590 0.0444 0.4251; 0.6611 0.8912 0.3997; 0.8534 0.3983 0.3972; 0.2572 0.3037 0.3252; 0.7474 0.2934 0.3097; 0.2479 0.7957 0.2453", "Hf": "0.5471 0.2700 0.7091; 0.9558 0.6902 0.7087; 0.4566 0.7256 0.6372; 0.0483 0.2221 0.6369; 0.9559 0.8954 0.5393; 0.5428 0.3958 0.5391; 0.4570 0.8810 0.4609; 0.0439 0.3814 0.4607; 0.9515 0.0551 0.3631; 0.5432 0.5516 0.3628; 0.0439 0.5872 0.2913; 0.4527 0.0074 0.2909", "N": "0.2531 0.4827 0.6875; 0.7578 0.4735 0.6624; 0.2420 0.8036 0.3376; 0.7468 0.7948 0.3125"}}, "run_times": ["a crystal's r²SCAN+rVV10 relaxation in VASP, with steps from PET-MAD (12 atoms): 473 s on 16 vCPUs (AMD EPYC).", "a search of the faces with the learned potential PET-MAD, 7 runs (34 to 36 atoms): 75 to 415 s each on 16 vCPUs (AMD EPYC, Intel Xeon).", "a film's r²SCAN+rVV10 relaxation in VASP, with steps from PET-MAD, 7 runs (34 to 36 atoms): 366 to 702 s each on 16 vCPUs (AMD EPYC).", "relaxations with the learned potential PET-MAD, 5 runs (34 to 36 atoms): 20 to 26 s each on 8 vCPUs (AMD EPYC, Intel Xeon).", "a film's single points in VASP, in r²SCAN+rVV10, r²SCAN, PBEsol and the LDA, with Bader's charges by critic2, 2 runs (34 to 36 atoms): 401 to 409 s each on 16 vCPUs (Intel Xeon).", "a film's one-shot HSE06 single point in VASP, after one in r²SCAN+rVV10, 2 runs (34 to 36 atoms): 258 to 400 s each on 16 vCPUs (AMD EPYC, Intel Xeon).", "a film's HSE06 single point in VASP, after one in r²SCAN+rVV10, 2 runs (34 to 36 atoms): 1,178 to 1,253 s each on 32 vCPUs (Intel Xeon).", "a crystal's single points in VASP, in r²SCAN+rVV10, r²SCAN, PBEsol and the LDA, with Bader's charges by critic2 (12 atoms): 158 s on 8 vCPUs (AMD EPYC).", "a crystal's one-shot HSE06 single point in VASP, after one in r²SCAN+rVV10, 2 runs (12 atoms): 101 to 135 s each on 8 vCPUs (AMD EPYC).", "a crystal's HSE06 single point in VASP, after one in r²SCAN+rVV10 (12 atoms): 631 s on 16 vCPUs (AMD EPYC).", "a crystal's single points in VASP, in r²SCAN+rVV10, r²SCAN, PBEsol and the LDA, with Bader's charges by critic2 (12 atoms): 176 s on 16 vCPUs (AMD EPYC).", "a crystal's HSE06 single point in VASP, after one in r²SCAN+rVV10 (12 atoms): 583 s on 32 vCPUs (AMD EPYC).", "a molecule's r²SCAN+rVV10 relaxation in VASP, and its single points in the other functionals, 2 runs (3 to 4 atoms): 344 to 457 s each on 16 vCPUs (AMD EPYC, Intel Xeon)."]}